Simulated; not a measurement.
{"formula": "BaPdS2", "space_group": "Cmcm", "property": "point defect", "of": {"defect": "Ba vacancy"}, "method": {"name": "r²SCAN+rVV10 supercell at one k-point, searched from several starting structures in PBEsol, corrected for its size, and set against HSE06's band edges", "program": "VASP 6.6.1, with our DFT code for the band edges and the permittivity, and pydefect 0.10.1 for the correction", "known_error": "This sort of defect wasn't checked systematically, but donors' levels deeper than 0.1 eV were 0.4 eV from measured ones on average, and anion vacancies' 0.6 eV; formation energies were 0.5 eV off for Schottky and Frenkel pairs, nearly all in halides, and a like calculation of neutral oxygen vacancies was 0.8 eV off."}, "notes": ["At a charge of 0 or above, the vacancy's holes can bond the anions around it in many ways. So further starting structures brought those anions together, or moved one towards the empty site. The most promising new structures, if any, were also relaxed in r²SCAN+rVV10, and count where it finds them clearly lower. A still lower one isn't ruled out.", "Only the nearest neighbours are listed, so longer bonds may be left out."], "caution": "Some of these results are doubtful; see the notes after them.", "structure": {"cell": {"a": 6.782, "b": 10.663, "c": 5.6}, "sites": [["Ba", "4c", 0, 0.3496, 0.25], ["Pd", "4a", 0, 0, 0], ["S", "8g", 0.2374, 0.0965, 0.25]], "relaxed_in": "r²SCAN+rVV10", "starting_structure": "a calculated one from the Materials Project"}, "values": {"host_band_gap_eV": 1.19, "stable_charges": [0, -2], "transition_levels": [{"charges": "0/-2", "above_valence_band_eV": 0.54, "below_conduction_band_eV": 0.66}], "formation_energy_with_fermi_level_at_valence_band_top_eV": {"0": 2.1, "-2": 3.18}, "formation_energy_with_fermi_level_in_mid_gap_eV": 1.98, "growth_for_these_energies": {"favours_the_defect": "most", "chemical_potentials_from_elements_at_0_K_eV": {"Ba": -4.57}, "in_equilibrium_with": ["the phases into which the crystal would decompose, in its place", "solid BaS from the Materials Project", "solid PdS from the Materials Project", "solid BaPd₂S₄ from the Materials Project"]}, "opposite_growth": {"chemical_potentials_from_elements_at_0_K_eV": {"Ba": -4.05}, "in_equilibrium_with": ["the phases into which the crystal would decompose, in its place", "solid BaS from the Materials Project", "solid PdS from the Materials Project", "solid Pd₁₆S₇ from the Materials Project"], "adds_to_formation_energy_eV": 0.52}}, "ground_state": {"method": "r²SCAN+rVV10", "program": "our DFT code", "energy_above_hull_meV_per_atom": 15, "magnetic_order": "none"}, "notes_on_the_results": {"notes": ["Charges from +2 to −2 were calculated, in a supercell of 48 atoms whose images lie 10.7 Å apart. There, at one mean-value k-point, away from Γ, VASP relaxed 21 defect structures with PBEsol, and then, with r²SCAN+rVV10, the best at each charge that the defect held. A relaxation stops, often at its first step in the second functional, once it is predicted to gain under 4 meV more in the first or 8 meV in the second, and that gain is counted. One that runs out of steps may have up to 50 meV left. The size correction (after Kumagai and Oba) uses a static permittivity of 10 to 27 by axis, from our DFT code's perturbation theory with r²SCAN. That functional gives this crystal a direct gap of only 0.32 eV, so the permittivity is a rough one, from a coarse k-mesh that avoids the points of high symmetry.", "Aligned by the mean electrostatic potential, HSE06's valence-band top lies 0.67 eV below r²SCAN+rVV10's, and its conduction-band bottom 0.24 eV above r²SCAN+rVV10's, whose gap is 0.28 eV with the supercell's settings. Unless it is said below, a deep level stays put while those edges move, so its depth changes by that edge's shift.", "The level (0/−2) takes more than one electron at once (negative U), and there the charge −1 lies 0.37 eV higher by a hydrogen-like estimate.", "At a charge of −2, its 8 nearest S (at first 3.14 to 3.37 Å away) move about 0.05 Å outwards. At a charge of 0, one S atom nearby moves 1.2 Å towards the site, and then has 1 S at 2.03 Å and 2 Pd at 2.37 Å, while one other S atom moves 0.7 Å towards the site.", "These energies put the crystal 15 meV per atom above its competing phases of other formulas, which is within the functional's error, so it is taken as level with them, which narrows the chemical potentials' range or fixes them.", "The remaining notes are on the crystal's structure and ground state.", "In r²SCAN+rVV10, a gap as narrow as this crystal's is often half the real one, or less."]}, "run_times": {"this_property": ["Our DFT code, r²SCAN single point, 2 runs (8 atoms): 9 s (48 k-points) and 11 s (192 k-points) on 4 vCPUs (AMD EPYC).", "Our DFT code, r²SCAN single point with band energies, 3 runs (8 atoms): from 6 s (105 k-points, bands at 4 k-points) to 20 s (120 k-points, bands at 108 k-points) on 4 vCPUs (AMD EPYC), summing to 37 s.", "Our DFT code, HSE06 single point with band energies (8 atoms, 105 k-points, bands at 1 k-point): 78 s on 16 vCPUs (AMD EPYC).", "Our DFT code, r²SCAN DFPT permittivity and Born charges with their ground state (8 atoms, 48 k-points): 3.3 min on 4 vCPUs (AMD EPYC).", "Our DFT code, r²SCAN DFPT Γ-point phonons with their ground state (8 atoms, 48 k-points): 5.0 min on 16 vCPUs (AMD EPYC).", "pydefect, finite-size charge corrections, 12 runs: 2 to 3 s each on 4 vCPUs (AMD EPYC), summing to 29 s.", "Its runs, timed or not, include those on the perfect crystal, and any on an element, but not those behind its hull of competing phases."]}}